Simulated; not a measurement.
{"layers_of": "CO", "formula": "CO", "series": "Only the coverage changes.", "face": "TiN(100)", "about": "Part of a network of reactions for the thermal atomic layer deposition of TiN on itself. The slab was cut from the crystal at rev-vdW-DF2's lattice (a = 4.230 Å), and is 6.4 Å thick, with its lowest 50% of atoms held and N and Ti outermost. In rev-vdW-DF2 it had the lowest surface energy of 6 endings with the film's own formula, of 6 low-index faces that aren't polar, each in its smallest cell. In rev-vdW-DF2's tests of this slab with Cl, CO and an adatom, a finer k-mesh than the energies' moved an energy of adsorption by up to 0.03 eV (1.4%), a wider cell (where the site was the same) by 0.010 eV (0.5%), and more held layers by 0.12 eV (6.2%), where the percentages are of those energies' mean size. Its low work function can bring the program's warning of density in the vacuum, but 7.5 Å more vacuum moved the energies of NH₃, NH₂ and Br by under 0.001 eV (0.1% of their binding). Vibrations are taken on a rigid slab, so by the reduced mass the stretch of a bond to one of its N, other than H's, can be a quarter or more too low.", "method": "Plane-wave PAW DFT in our DFT code. rev-vdW-DF2 made the structures and vibrations, from starts that learned potentials proposed, and r²SCAN+rVV10, optB88-vdW and RPBE are single points on those structures. optB88-vdW is close kin to rev-vdW-DF2, so their agreement shows little. RPBE has no dispersion, so it binds large fragments too weakly, to the slab and to each other. A star marks what is adsorbed. Energies are electronic, with no zero-point energy unless they say so. PET-MAD ran with D3 dispersion. The slab is Ti48N48, with its lowest 48 atoms held, in a cell of 1.07 nm² by 22.5 Å, with a dipole correction. Its k-mesh is 2×2 shifted for structures and 3×3 for energies, which are extrapolated from a Gaussian smearing of 0.2 eV. Each energy had a search for lower electronic states. rev-vdW-DF2's also tested for a magnet, and the other methods have spin only where it found one. Each layer is the lowest that was found with every copy whole and touching the slab, and with no atom of the slab over about 1.8 Å from its site. It has to repeat with the cell, so an order that doesn't fit is missed. Copies may not come within bonding distance, of about 1.25 single bonds, except by metal, Si or B atoms, or as bare P. Nothing here tests a layer against breaking up, or against a compound of the film.", "known_errors": ["Against 9 binding energies of H, O and small molecules on Ru, Rh and Ir, derived from measurements, the mean absolute error was 0.33 eV (29% of the mean size) in rev-vdW-DF2, 0.49 (43%) in r²SCAN+rVV10, 0.33 (29%) in optB88-vdW and 0.29 (25%) in RPBE. In rev-vdW-DF2, all of them were too strong. RPBE's error is mostly that of NH₃ and two alkanes, which it binds too weakly or not at all. In rev-vdW-DF2, 7 differences between them of over 0.2 eV (0.61 on average) were 25% off, and 100% had the right sign. So rev-vdW-DF2 missed our pass mark (0.2 eV and 25%, with differences under 50% off and 85% right in sign). Trends between faces are barely tested. No measured case had a halogen, a precursor or a large ligand, or was on Mo or a compound.", "Against the 7 densest layers seen in vacuum on Ru and Rh, the mean absolute error was 0.10 of a layer (17% of the mean size) in rev-vdW-DF2, 0.14 (23%) in r²SCAN+rVV10, 0.10 (17%) in optB88-vdW and 0.08 (14%) in RPBE. Ours end where one more molecule binds by under 30 kT, partly at assumed temperatures, and Cl's and Br's were 56% and 31% too dense in rev-vdW-DF2, though slow sticking may limit the measured ones. Against 2 measured falls of binding with coverage on Ru, the mean absolute error was 0.18 eV (41% of the mean size) in rev-vdW-DF2, 0.15 (34%) in r²SCAN+rVV10, 0.18 (40%) in optB88-vdW and 0.07 (16%) in RPBE. So rev-vdW-DF2 met our pass mark (20% in the layers, and 0.2 eV and 50% in the falls). No measured case was of a large ligand, or on Mo or a compound.", "For 42 random fragments and faces, a search twice as long from another seed differed by 0.010 eV a copy on average over 216 counts (4% of their mean change with coverage), and 0.24 at worst, where no atom of the slab had moved by over 0.8 Å. Where one had, it was 0.037 eV a copy on average over 69 counts (11% of their mean change with coverage), and 0.23 at worst.", "In 54 random cases with no spin in the narrower cells, VASP's r²SCAN+rVV10 gave the changes in a copy's mean energy with coverage within 0.011 eV of this program's on average (2.4% of their mean size), and 0.05 eV at worst."], "search": "At each count the learned potential PET-MAD began 80 to 96 relaxations, of ordered and random arrangements and of changes to the lowest. Another learned potential also ranked the lowest, with short anneals. DFT relaxed up to 4 of each count, and a lower one may exist.", "reaction": "CO(g) → CO*", "how_to_read": "A further copy's energy is the mean for those added since the row before. Structures have z from the clean slab's highest atom. Only the last listed copy vibrates, with everything else still, and it needn't be a typical one.", "clean_face_in_rev-vdW-DF2": {"sides_Å": [[10.78, 0.0], [-4.15, 9.96]], "repeats_of_its_smallest_cell": 12, "work_function_eV": 3.17, "highest_atoms_Å": "Ti 2.91 7.05 -2.17; Ti 5.40 5.39 -2.17; Ti 7.89 3.73 -2.17; Ti -1.24 6.22 -2.17; Ti 1.25 4.56 -2.17; Ti 3.74 2.90 -2.17; Ti 6.23 1.24 -2.17; Ti 4.57 9.54 -2.17; Ti -0.40 2.08 -2.17; Ti 2.08 0.42 -2.17; Ti 0.42 8.71 -2.17; Ti 7.06 7.88 -2.17; N 2.50 9.13 -2.15; N 4.99 7.47 -2.14; N 7.48 5.81 -2.15; N -1.65 8.30 -2.14; N 0.84 6.64 -2.14; N 3.33 4.98 -2.15; N 5.82 3.32 -2.14; N 8.31 1.66 -2.14; N -0.82 4.15 -2.15; N 1.67 2.49 -2.15; N 4.16 0.83 -2.15; N 0.01 0.00 -2.14; Ti 2.50 9.13 -0.15; Ti 4.99 7.47 -0.15; Ti 7.48 5.81 -0.15; Ti -1.65 8.30 -0.15; Ti 0.84 6.64 -0.15; Ti 3.33 4.98 -0.15; Ti 5.82 3.32 -0.15; Ti 8.31 1.66 -0.15; Ti -0.82 4.15 -0.15; Ti 1.67 2.49 -0.15; Ti 4.16 0.83 -0.15; Ti 0.01 0.00 -0.15; N 2.91 7.05 0.00; N 5.40 5.39 0.00; N 7.89 3.73 0.00; N -1.23 6.22 0.00; N 1.25 4.56 0.00; N 3.74 2.90 0.00; N 6.23 1.24 0.00; N 4.57 9.54 0.00; N -0.41 2.07 0.00; N 2.08 0.41 0.00; N 0.42 8.71 0.00; N 7.06 7.88 0.00"}, "layers": [{"copies": 1, "per_nm²": 0.9, "each_further_copy_eV": {"rev-vdW-DF2": -0.85, "r²SCAN+rVV10": -0.94, "optB88-vdW": -0.89, "RPBE": -0.49, "range": "0.45 eV, 57% of their mean size (0.09 eV without RPBE)", "signs": "agree"}, "in_rev-vdW-DF2": {"copies_by_their_bonds": {"C to 1 Ti": 1}, "bonds_to_the_slab_Å": {"C–Ti": "2.14"}, "mean_bader_charge_e": -0.27, "work_function_eV": 3.45, "largest_move_of_a_slab_atom_Å": 0.12, "the_last_copy's_wavenumbers_cm-1": "34 39 269 355 358 1961", "structure_Å": "C 2.49 9.11 2.11; O 2.49 9.10 3.26"}}, {"copies": 4, "per_nm²": 3.7, "each_further_copy_eV": {"rev-vdW-DF2": -0.85, "r²SCAN+rVV10": -0.94, "optB88-vdW": -0.9, "RPBE": -0.42, "range": "0.52 eV, 67% of their mean size (0.09 eV without RPBE)", "signs": "agree"}, "mean_of_all_copies_eV": {"rev-vdW-DF2": -0.85, "r²SCAN+rVV10": -0.94, "optB88-vdW": -0.9, "RPBE": -0.44}, "in_rev-vdW-DF2": {"copies_by_their_bonds": {"C to 1 Ti": 4}, "bonds_to_the_slab_Å": {"C–Ti": "2.15 to 2.16"}, "to_the_nearest_other_copy_Å": "3.21 to 3.22", "mean_bader_charge_e": -0.23, "work_function_eV": 3.99, "largest_move_of_a_slab_atom_Å": 0.12, "the_last_copy's_wavenumbers_cm-1": "47 57 261 350 355 1971", "structure_Å": "C 7.31 5.80 2.12; O 7.15 5.80 3.26; C -0.07 0.05 2.12; O -0.15 0.09 3.26; C -0.74 4.11 2.12; O -0.66 4.07 3.26; C -1.48 8.31 2.12; O -1.33 8.31 3.26"}}, {"copies": 6, "per_nm²": 5.6, "each_further_copy_eV": {"rev-vdW-DF2": -0.83, "r²SCAN+rVV10": -0.92, "optB88-vdW": -0.88, "RPBE": -0.34, "range": "0.58 eV, 78% of their mean size (0.09 eV without RPBE)", "signs": "agree"}, "mean_of_all_copies_eV": {"rev-vdW-DF2": -0.85, "r²SCAN+rVV10": -0.93, "optB88-vdW": -0.89, "RPBE": -0.41}, "in_rev-vdW-DF2": {"copies_by_their_bonds": {"C to 1 Ti": 6}, "bonds_to_the_slab_Å": {"C–Ti": "2.16"}, "to_the_nearest_other_copy_Å": "3.18", "mean_bader_charge_e": -0.22, "work_function_eV": 4.23, "largest_move_of_a_slab_atom_Å": 0.12, "the_last_copy's_wavenumbers_cm-1": "45 59 256 344 354 1977", "structure_Å": "C 5.12 7.34 2.12; O 5.26 7.24 3.25; C 2.38 8.96 2.13; O 2.26 8.80 3.26; C 8.17 1.78 2.12; O 8.04 1.89 3.25; C 0.13 0.17 2.12; O 0.25 0.33 3.26; C -1.56 8.11 2.12; O -1.48 7.94 3.25; C 4.08 1.02 2.12; O 4.00 1.20 3.25"}}, {"copies": 8, "per_nm²": 7.5, "each_further_copy_eV": {"rev-vdW-DF2": -0.81, "r²SCAN+rVV10": -0.9, "optB88-vdW": -0.87, "RPBE": -0.28, "range": "0.62 eV, 87% of their mean size (0.09 eV without RPBE)", "signs": "agree"}, "mean_of_all_copies_eV": {"rev-vdW-DF2": -0.84, "r²SCAN+rVV10": -0.92, "optB88-vdW": -0.89, "RPBE": -0.38}, "in_rev-vdW-DF2": {"copies_by_their_bonds": {"C to 1 Ti": 8}, "bonds_to_the_slab_Å": {"C–Ti": "2.16 to 2.17"}, "to_the_nearest_other_copy_Å": "3.09 to 3.21", "mean_bader_charge_e": -0.21, "work_function_eV": 4.43, "largest_move_of_a_slab_atom_Å": 0.12, "the_last_copy's_wavenumbers_cm-1": "45 62 254 342 355 1979", "structure_Å": "C 6.07 3.34 2.11; O 6.30 3.35 3.23; C -1.87 8.11 2.11; O -2.07 7.93 3.23; C 5.12 7.31 2.13; O 5.24 7.17 3.26; C 0.87 6.68 2.13; O 0.91 6.74 3.27; C 3.24 4.70 2.11; O 3.15 4.45 3.23; C 2.65 9.36 2.12; O 2.80 9.58 3.24; C 3.97 0.90 2.13; O 3.79 0.95 3.26; C 6.57 10.19 2.11; O 6.49 10.41 3.23"}}, {"copies": 10, "per_nm²": 9.3, "each_further_copy_eV": {"rev-vdW-DF2": -0.76, "r²SCAN+rVV10": -0.86, "optB88-vdW": -0.83, "RPBE": -0.15, "range": "0.71 eV, 109% of their mean size (0.10 eV without RPBE)", "signs": "agree"}, "mean_of_all_copies_eV": {"rev-vdW-DF2": -0.82, "r²SCAN+rVV10": -0.91, "optB88-vdW": -0.87, "RPBE": -0.33}, "in_rev-vdW-DF2": {"copies_by_their_bonds": {"C to 1 Ti": 10}, "bonds_to_the_slab_Å": {"C–Ti": "2.17 to 2.18"}, "to_the_nearest_other_copy_Å": "3.01 to 3.15", "mean_bader_charge_e": -0.21, "work_function_eV": 4.57, "largest_move_of_a_slab_atom_Å": 0.12, "the_last_copy's_wavenumbers_cm-1": "51 73 245 339 347 1987", "structure_Å": "C 7.54 5.75 2.14; O 7.60 5.71 3.28; C 3.30 4.73 2.12; O 3.27 4.52 3.25; C 6.09 3.10 2.10; O 6.36 2.90 3.20; C -1.71 8.35 2.14; O -1.77 8.40 3.28; C 3.88 1.05 2.10; O 3.61 1.25 3.20; C 4.94 7.42 2.14; O 4.90 7.38 3.28; C 2.53 9.37 2.12; O 2.56 9.58 3.25; C -0.67 3.93 2.11; O -0.51 3.74 3.23; C 0.88 6.68 2.14; O 0.92 6.72 3.28; C -0.14 0.22 2.11; O -0.30 0.41 3.23"}}, {"copies": 12, "per_nm²": 11.2, "each_further_copy_eV": {"rev-vdW-DF2": -0.6, "r²SCAN+rVV10": -0.75, "optB88-vdW": -0.67, "RPBE": 0.19, "range": "0.94 eV, 170% of their mean size (0.15 eV without RPBE)", "signs": "differ, but only by RPBE's"}, "mean_of_all_copies_eV": {"rev-vdW-DF2": -0.79, "r²SCAN+rVV10": -0.88, "optB88-vdW": -0.84, "RPBE": -0.24}, "in_rev-vdW-DF2": {"copies_by_their_bonds": {"C to 1 Ti": 12}, "bonds_to_the_slab_Å": {"C–Ti": "2.17"}, "to_the_nearest_other_copy_Å": "2.99", "mean_bader_charge_e": -0.21, "work_function_eV": 4.77, "largest_move_of_a_slab_atom_Å": 0.11, "the_last_copy's_wavenumbers_cm-1": "109 126 250 351 354 1981", "structure_Å": "C 0.70 6.73 2.13; O 0.59 6.80 3.26; C 5.11 7.35 2.13; O 5.20 7.26 3.26; C 2.64 9.03 2.13; O 2.74 8.96 3.27; C -0.68 4.05 2.13; O -0.57 3.98 3.27; C 8.17 1.75 2.13; O 8.06 1.83 3.26; C 3.17 5.05 2.13; O 3.05 5.10 3.26; C 5.69 3.44 2.13; O 5.60 3.52 3.26; C -1.78 8.41 2.13; O -1.87 8.50 3.26; C 7.63 5.74 2.13; O 7.75 5.68 3.26; C 4.31 0.76 2.13; O 4.43 0.71 3.26; C 10.64 0.07 2.13; O 10.52 0.12 3.26; C 1.79 2.37 2.13; O 1.88 2.28 3.26"}}, {"copies": 13, "per_nm²": 12.1, "each_further_copy_eV": {"rev-vdW-DF2": 1.13, "r²SCAN+rVV10": 0.94, "optB88-vdW": 1.12, "RPBE": 2.01, "range": "1.07 eV, 82% of their mean size (0.19 eV without RPBE)", "signs": "agree"}, "mean_of_all_copies_eV": {"rev-vdW-DF2": -0.64, "r²SCAN+rVV10": -0.74, "optB88-vdW": -0.69, "RPBE": -0.07}, "in_rev-vdW-DF2": {"copies_by_their_bonds": {"C to 1 Ti": 13}, "bonds_to_the_slab_Å": {"C–Ti": "2.08 to 2.19"}, "to_the_nearest_other_copy_Å": "2.02 to 2.92", "mean_bader_charge_e": -0.22, "work_function_eV": 5.07, "largest_move_of_a_slab_atom_Å": 0.66, "the_last_copy's_wavenumbers_cm-1": "144 176 248 357 377 1996", "structure_Å": "C -1.27 8.31 2.11; O -1.00 8.34 3.22; C 8.59 1.34 2.10; O 8.86 1.20 3.21; C 5.16 7.69 2.12; O 5.35 7.82 3.24; C 7.54 6.03 2.12; O 7.61 6.18 3.25; C 3.83 1.09 2.09; O 3.61 1.31 3.19; C 0.69 6.23 2.08; O 0.60 5.93 3.18; C 6.32 0.14 2.32; O 6.21 0.60 3.39; C 2.60 8.12 2.33; O 2.66 7.66 3.40; C 3.50 4.96 2.14; O 3.65 4.91 3.27; C 0.41 0.01 2.10; O 0.71 0.02 3.20; C 1.45 2.78 2.10; O 1.30 2.97 3.22; C 6.05 3.37 2.13; O 6.23 3.46 3.26; C -1.20 4.03 2.09; O -1.45 3.95 3.20"}}, {"copies": 14, "per_nm²": 13.0, "each_further_copy_eV": {"rev-vdW-DF2": 1.01, "r²SCAN+rVV10": 0.98, "optB88-vdW": 1.27, "RPBE": 2.32, "range": "1.34 eV, 96% of their mean size (0.29 eV without RPBE)", "signs": "agree"}, "mean_of_all_copies_eV": {"rev-vdW-DF2": -0.52, "r²SCAN+rVV10": -0.62, "optB88-vdW": -0.55, "RPBE": 0.1}, "in_rev-vdW-DF2": {"copies_by_their_bonds": {"C to 1 Ti": 12, "C to 1 N and 2 Ti": 2}, "bonds_to_the_slab_Å": {"C–N": "1.38 to 1.39", "C–Ti": "2.06 to 2.62"}, "to_the_nearest_other_copy_Å": "2.20 to 2.84", "mean_bader_charge_e": -0.16, "work_function_eV": 5.29, "largest_move_of_a_slab_atom_Å": 0.43, "the_last_copy_is_bonded": "C to 1 N and 2 Ti", "the_last_copy's_wavenumbers_cm-1": "214 314 396 521 731 1509", "structure_Å": "C 5.55 3.05 2.15; O 5.34 2.68 3.21; C 0.56 6.77 2.16; O 0.20 6.86 3.24; C 4.24 0.35 2.08; O 4.30 0.00 3.17; C -0.44 4.02 2.08; O -0.16 3.94 3.19; C 5.42 7.89 2.25; O 5.47 7.83 3.40; C -0.24 0.36 2.08; O -0.43 0.62 3.18; C 2.79 9.58 2.10; O 3.01 9.73 3.21; C 7.92 5.71 2.13; O 8.10 5.63 3.25; C 8.24 2.15 2.08; O 8.17 2.49 3.17; C -2.04 8.43 2.10; O -2.32 8.53 3.20; C 2.95 4.65 2.25; O 2.75 4.44 3.35; C 1.88 2.07 2.07; O 2.06 1.80 3.17; C 3.34 7.26 1.35; O 2.78 7.00 2.43; C 5.39 5.83 1.35; O 5.35 5.22 2.42"}}, {"copies": 16, "per_nm²": 14.9, "mean_of_all_copies_eV": {"rev-vdW-DF2": -0.26, "r²SCAN+rVV10": -0.37, "optB88-vdW": -0.29, "RPBE": 0.39}, "in_rev-vdW-DF2": {"copies_by_their_bonds": {"C to 1 Ti": 14, "C to 1 N and 2 Ti": 2}, "bonds_to_the_slab_Å": {"C–N": "1.37 to 1.40", "C–Ti": "2.06 to 2.63"}, "to_the_nearest_other_copy_Å": "2.14 to 2.71", "mean_bader_charge_e": -0.19, "work_function_eV": 5.78, "largest_move_of_a_slab_atom_Å": 1.1, "the_last_copy_is_bonded": "C to 1 Ti", "the_last_copy's_wavenumbers_cm-1": "180 241 322 421 451 1927", "structure_Å": "C -0.79 3.80 2.09; O -0.68 3.58 3.21; C 8.30 1.61 2.13; O 8.33 1.59 3.27; C 6.37 6.44 2.65; O 6.12 6.56 3.77; C 0.97 5.95 2.29; O 1.01 5.64 3.39; C -2.13 8.52 2.12; O -2.42 8.74 3.21; C 3.71 4.93 2.16; O 4.06 4.71 3.22; C 5.15 8.32 2.00; O 5.02 8.84 3.02; C 0.13 0.60 2.07; O 0.19 0.93 3.16; C 2.46 9.63 2.26; O 2.29 9.58 3.40; C 3.77 0.84 2.09; O 3.57 0.74 3.21; C 1.86 2.79 2.06; O 1.98 2.97 3.18; C 0.78 8.67 1.28; O 0.20 8.20 2.27; C 3.00 7.55 1.33; O 3.04 6.96 2.42; C 7.40 4.45 2.61; O 7.45 4.09 3.72; C 5.69 2.80 2.06; O 5.59 2.41 3.13; C -2.06 6.14 2.55; O -1.56 6.25 3.59"}}, {"copies": 17, "per_nm²": 15.8, "mean_of_all_copies_eV": {"rev-vdW-DF2": -0.08, "r²SCAN+rVV10": -0.17, "optB88-vdW": -0.07, "RPBE": 0.64}, "in_rev-vdW-DF2": {"copies_by_their_bonds": {"C to 1 Ti": 12, "C to 1 N and 2 Ti": 4, "C to 1 N and 3 Ti": 1}, "bonds_to_the_slab_Å": {"C–N": "1.39 to 1.41", "C–Ti": "2.02 to 2.67"}, "to_the_nearest_other_copy_Å": "1.91 to 2.53", "mean_bader_charge_e": -0.14, "work_function_eV": 6.11, "largest_move_of_a_slab_atom_Å": 0.36, "the_last_copy_is_bonded": "C to 1 N and 2 Ti", "the_last_copy's_wavenumbers_cm-1": "242 365 388 558 755 1514", "structure_Å": "C 5.65 3.05 2.27; O 5.87 2.96 3.39; C 1.32 6.09 2.29; O 1.07 5.79 3.37; C 4.21 0.94 2.13; O 4.25 0.88 3.27; C -0.60 3.73 2.16; O -0.39 3.54 3.27; C 5.30 8.12 2.20; O 5.18 8.14 3.33; C -0.08 0.32 2.08; O -0.13 0.51 3.21; C 2.75 9.50 2.22; O 2.62 9.45 3.36; C 7.63 6.40 2.29; O 7.31 6.59 3.38; C 8.30 1.59 2.14; O 8.28 1.69 3.28; C -1.80 8.70 2.18; O -2.02 8.99 3.26; C 3.38 4.50 2.25; O 3.25 4.18 3.34; C 1.80 2.23 2.07; O 1.87 2.05 3.19; C 3.43 7.26 1.30; O 3.07 6.88 2.42; C 5.47 5.90 1.24; O 5.24 5.36 2.33; C 7.44 3.78 1.24; O 8.03 4.14 2.27; C 0.91 8.68 1.29; O 0.37 8.36 2.35; C -0.76 6.16 1.26; O -1.26 6.25 2.39"}}], "denser_layers": "With 18 copies PET-MAD's relaxations left no such layer: two copies came within bonding distance (21 starts); a copy rose out of contact with the slab (11 starts). DFT didn't try that count. Beyond 12 in the cell further copies are unbound against CO(g) in every method, so those rows are forced packings. A real layer may saturate well before that, or take up more by rebuilding the face further.", "lower_structures": ["In rev-vdW-DF2, with 17 in the cell, a start in which a copy rose out of contact with the slab ended 2.97 eV a cell lower, so that layer is at best metastable."], "whether_the_methods_agree_on_further_copies": {"margin_eV": 0.05, "on_each_member's_sign": {"agree": 7, "disagree": 1}, "on_each_pair's_order": {"agree": 20, "disagree": 1, "too_close_to_tell": 7}}, "doubts": ["Some of these results are doubtful; see the notes after them."], "notes_on_the_results": {"doubts": ["With 14, 17 in the cell, the vibrating copy is bonded to a light atom of the slab, which is held still. By the reduced mass that can put the bond's stretch a quarter or more too low.", "With 16 in the cell, atoms of the slab move by up to 1.1 Å, which the listed structures don't show. So those energies include a lifting of atoms or a rebuilding of the face, which wasn't searched for itself. They can lie several eV a cell above the lowest, so no further copy's energy is listed between such a row and the next."]}, "run_times": ["a search for a fragment's layers with the learned potential PET-MAD (144 atoms): 8,305 s on 16 vCPUs (Intel Xeon).", "anneals by molecular dynamics, and relaxations with a learned potential, and not DFT, 10 runs (98 to 130 atoms): 28 to 130 s each on one shared H100.", "relaxations with a learned potential, and not DFT, 10 runs (98 to 130 atoms): 1 to 3 s each on one shared H100.", "rev-vdW-DF2 relaxation of a slab in our DFT code, 39 runs (96 to 130 atoms): 45 to 824 s each on 16 vCPUs (AMD EPYC, Intel Xeon).", "rev-vdW-DF2 single point on a slab in our DFT code, with a search for lower electronic states, 12 runs (96 to 130 atoms): 50 to 1,008 s each on 16 vCPUs (AMD EPYC, Intel Xeon).", "r²SCAN+rVV10 single point on a slab in our DFT code, with a search for lower electronic states, 11 runs (96 to 130 atoms): 125 to 504 s each on 16 vCPUs (AMD EPYC, Intel Xeon).", "optB88-vdW single point on a slab in our DFT code, with a search for lower electronic states, 11 runs (96 to 130 atoms): 60 to 196 s each on 16 vCPUs (AMD EPYC, Intel Xeon).", "RPBE single point on a slab in our DFT code, with a search for lower electronic states, 11 runs (96 to 130 atoms): 32 to 129 s each on 16 vCPUs (AMD EPYC, Intel Xeon).", "rev-vdW-DF2 force constants of an adsorbate by finite differences in our DFT code, 10 runs (98 to 130 atoms): 145 to 559 s each on 16 vCPUs (AMD EPYC, Intel Xeon)."]}